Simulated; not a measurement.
{"formula": "HfBe5", "space_group": "P6/mmm", "property": "Bader charges", "method": {"name": "r²SCAN, with Bader's analysis of the density", "program": "our DFT code", "known_error": "In our tests on over 100 crystals, our DFT code's and VASP's mean charges of an element differed by 0.01 e in the median, and by about 0.3 e at most, in perchlorates, where our DFT code's match a calculation with all the electrons."}, "notes": ["Sites are numbered by element in the order of the structure's list, and are given only where an element's atoms differ by 0.05 e or more.", "A Bader charge is not an oxidation state: in a salt it's usually smaller, and in an alloy it also counts how the atoms share the space.", "Our own script averages the atoms' charges, and gives any maximum of the density on a bond between two like atoms of a non-metal or metalloid to those atoms.", "Electrons between the atoms, as in an electride, count as an atom's unless the density has a maximum there.", "The values leave out spin–orbit coupling."], "structure": {"cell": {"a": 4.52, "c": 3.432}, "sites": [["Hf", "1a", 0, 0, 0], ["Be", "2c", "1/3", "2/3", 0], ["Be", "3g", 0.5, 0, 0.5]], "relaxed_in": "r²SCAN", "starting_structure": "a calculated one from the Materials Project"}, "values": {"mean_charges_e": {"Hf": 1.36, "Be": -0.27}, "charges_of_unlike_sites_e": {"Be1": -2.03, "Be2": 0.9}, "mean_basin_volumes_Å3": {"Hf": 14.4, "Be": 9.3}}, "ground_state": {"method": "r²SCAN", "program": "our DFT code", "energy_above_hull_meV_per_atom": 0, "magnetic_order": "none"}, "run_times": {"this_property": ["Our DFT code, r²SCAN single point with Bader charges (6 atoms, 1,694 k-points): 24 s on 4 vCPUs (AMD EPYC)."]}}